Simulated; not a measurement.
{"material": "amorphous SiO₂/largely crystalline HfO₂ with an oxide layer of Y", "family": "dipole layers between amorphous silica and largely crystalline hafnia", "design": {"dopant": "Y", "codopant": null, "share": 50}, "added_cations_1e14_per_cm2": {"Y": 7.26}, "method": "Learned potentials made this structure. NEP89 quenched the two films, and PET-MAD relaxed them, and then, with every mass set to 25 u, melted the middle of the stack at 5000 K, held it at 3200 K for 4.5 ps, cooled it to 1400 K in 9 ps and then to 100 K, and relaxed it. r²SCAN at 500 eV (PAW, Γ point, dipole correction) then relaxed it for up to 12 steps, towards 0.12 eV/Å. Atoms tagged 0 stayed where the potentials put them, and those tagged 2 moved as one body. The undoped stacks' and crystalline oxides' values were calculated beforehand in the DFT code, with the same PAW files. A threshold shift is the vacuum step of a blank, which is the same stack with a layer of HfO₂, less this stack's.", "check_against_measurements": "This method missed its check: for six elements, differences between mean shifts were 0.32 V off, where 0.25 was allowed and predicting no change gives 0.44. That supports a large change's direction, and not its size. The other quantities are unchecked. Measured with Y alone, in other stacks: −0.14 V for 0.1 nm of its oxide, and −0.22 V for 0.7 nm (Zheng et al., IEEE Transactions on Electron Devices, 2022).", "limits": "There is no silicon channel, gate metal or fixed charge, and the layer was put at the interface by hand. The potentials have no explicit long-range electrostatics. PET-MAD's energies favour large dipoles more than r²SCAN's do, so it probably exaggerates differences between layers. The slab's free faces can set its gap. The melt's height is fixed by an assumed volume for each oxide, which the added thickness mostly repeats.", "note": "This is one small glass. Its step scatters from glass to glass by 0.6 to 1.2 V, depending on the layer, so only the mean of many is a prediction. A state's shares are as the DFT code divides it among the atoms, and another division would give other shares.", "zero_of_the_shifts": "The blank only adds HfO₂ to HfO₂, which should shift nothing, yet its vacuum step lies 0.26 ± 0.05 V from that of the stack with no layer, for an unknown cause. So the zero of these shifts is unsure by about that much, and those from the blank were mostly more negative than the measured ones.", "threshold_shift_of_all_cells_V": {"mean": -0.468, "standard_error": 0.07, "cells": 128, "mean_from_the_stack_with_no_layer": -0.203}, "r2SCAN": {"vacuum_step_hafnia_less_silica_eV": -0.732, "slab_gap_eV": 4.085, "highest_filled_state_shares": {"O": 0.95, "Si": 0.0, "Hf": 0.03, "Y": 0.02}, "lowest_empty_state_shares": {"O": 0.43, "Si": 0.0, "Hf": 0.54, "Y": 0.03}, "threshold_shift_V": -0.266, "largest_force_left_eV_per_angstrom": 0.274, "dopants": {"Y": {"effective_coordination_number": 5.4, "oxygen_bond_angstrom": 2.289, "share_of_its_oxygens_on_Si": 0.51, "share_of_its_oxygens_on_Hf": 0.57}}, "Si_O_Si_bridges": 40, "oxygens_on_one_Si": 16, "O_O_bonds": 0}, "structure_from_the_learned_potentials": {"cell_angstrom": [10.5, 10.5, 29.0], "elements": "O O Si Si Si Si O Si O O O Si O O O O O O O O Si Si Si Si O O O O O O O Si O O O O O O Si O Si O O O Si Si Si Si O O Si Si Si O O O Si O O O O O O Si Si Si O O O O O O Hf O O O Hf O Hf O O Hf Hf O Hf O O O O Hf O Hf Hf O O O O O O O O O O O O O O O O Hf O O Hf Hf O Hf O O O O Hf Hf Hf O Hf Hf Hf Hf O O O O O O Hf O O O O Hf Hf O O Hf O O O O Y Y Y Y O O O Y O Y O O Y O O Y", "tags": "01000011111001110101001001000010001001101101101111101111101100010011000011211122222122212221112211222121211111121222211212121221121122211211212111111111111111111111", "positions_angstrom": [[1.488, 1.186, 6.817], [3.398, 1.273, 9.798], [5.208, 3.607, 6.161], [2.001, 6.512, 8.382], [0.108, 1.765, 7.511], [2.524, 10.424, 6.591], [8.728, 7.541, 12.729], [7.696, 1.511, 11.728], [1.506, 1.032, 11.487], [4.219, 3.52, 12.08], [1.893, 2.821, 20.052], [10.142, 4.735, 7.811], [2.964, 9.984, 8.11], [8.768, 0.859, 12.735], [3.282, 0.528, 13.592], [6.332, 1.785, 12.614], [0.076, 7.246, 5.017], [0.476, 6.814, 11.642], [6.92, 10.474, 6.029], [1.475, 2.652, 13.45], [5.449, 0.636, 6.363], [6.545, 5.991, 6.302], [3.488, 4.328, 10.947], [3.738, 6.014, 6.026], [5.057, 3.62, 7.777], [6.73, 3.854, 9.695], [7.717, 6.801, 5.547], [5.443, 2.107, 5.684], [2.614, 6.814, 5.193], [1.752, 9.341, 5.659], [2.29, 7.146, 9.808], [5.653, 4.68, 8.84], [9.348, 0.839, 7.002], [1.266, 7.563, 7.386], [5.29, 9.676, 9.852], [9.539, 5.99, 6.991], [3.376, 6.123, 7.611], [10.033, 3.644, 15.754], [7.441, 7.285, 11.683], [9.103, 8.836, 6.132], [1.819, 1.063, 13.109], [0.62, 1.726, 9.096], [10.342, 3.314, 7.031], [8.404, 3.038, 11.392], [8.11, 4.34, 10.362], [9.23, 7.217, 5.946], [1.071, 3.886, 16.297], [6.149, 2.258, 14.196], [4.443, 5.069, 9.852], [9.212, 4.468, 9.166], [1.895, 1.872, 10.149], [4.172, 0.146, 8.988], [2.063, 6.976, 11.404], [7.783, 5.769, 11.096], [7.564, 8.388, 10.477], [0.681, 0.258, 13.971], [10.114, 6.58, 13.015], [7.96, 9.428, 8.226], [2.759, 8.167, 12.187], [7.435, 0.596, 10.395], [6.523, 4.466, 5.735], [3.907, 4.44, 5.598], [3.986, 0.092, 5.844], [7.023, 9.673, 9.653], [1.427, 7.761, 5.769], [8.323, 10.082, 6.8], [10.448, 9.036, 16.047], [2.248, 3.45, 10.308], [5.176, 6.732, 5.836], [1.083, 5.178, 8.422], [6.45, 5.825, 7.953], [5.37, 0.556, 7.983], [7.646, 2.57, 19.636], [9.085, 0.723, 15.583], [7.581, 4.29, 22.16], [2.411, 10.004, 16.286], [5.665, 7.673, 16.248], [9.305, 7.993, 19.719], [7.582, 8.07, 23.539], [0.587, 6.824, 21.958], [4.082, 4.295, 22.17], [5.832, 5.406, 22.444], [4.08, 8.073, 23.545], [9.75, 2.839, 19.773], [5.832, 0.162, 22.452], [0.582, 4.294, 22.17], [9.331, 1.525, 23.932], [0.98, 7.626, 18.003], [2.331, 1.529, 23.939], [4.081, 2.825, 23.563], [5.832, 1.527, 23.93], [0.645, 0.529, 16.174], [7.744, 9.342, 19.86], [2.137, 10.429, 20.31], [2.332, 9.222, 23.976], [2.332, 3.974, 23.983], [1.835, 2.365, 16.2], [4.243, 6.944, 17.494], [9.328, 3.97, 23.981], [0.584, 9.548, 22.16], [4.074, 1.576, 21.977], [0.305, 7.437, 14.203], [2.33, 6.779, 23.923], [5.323, 9.761, 17.276], [7.58, 1.572, 21.974], [9.47, 5.422, 20.361], [7.548, 4.309, 18.652], [5.853, 5.674, 20.315], [4.197, 8.07, 14.941], [4.137, 6.233, 19.374], [6.451, 5.957, 15.869], [4.07, 6.824, 21.959], [9.567, 8.086, 17.614], [0.584, 8.072, 23.544], [5.834, 9.218, 23.971], [2.332, 0.168, 22.457], [7.582, 9.544, 22.153], [6.64, 7.841, 19.107], [6.084, 7.63, 12.445], [4.08, 9.549, 22.16], [7.395, 0.21, 16.522], [0.582, 2.825, 23.564], [3.978, 2.718, 19.824], [9.333, 6.775, 23.912], [0.556, 1.224, 19.853], [9.332, 5.405, 22.444], [2.331, 5.412, 22.448], [4.384, 9.87, 19.054], [5.914, 10.32, 20.254], [5.835, 3.971, 23.982], [7.434, 8.846, 15.589], [5.854, 2.784, 20.335], [5.83, 6.778, 23.91], [0.583, 1.577, 21.977], [7.582, 2.823, 23.56], [3.912, 1.26, 18.437], [9.26, 0.23, 20.387], [9.33, 9.215, 23.969], [8.622, 6.38, 17.594], [7.731, 6.152, 19.55], [9.333, 0.162, 22.453], [8.34, 9.683, 18.007], [7.58, 6.818, 21.956], [0.634, 4.395, 19.716], [6.035, 0.85, 15.086], [7.292, 1.65, 17.96], [2.167, 5.785, 20.263], [3.928, 4.332, 18.8], [2.015, 7.794, 15.958], [9.6, 2.94, 13.687], [3.12, 4.034, 13.857], [9.317, 9.395, 14.111], [0.325, 0.536, 18.069], [4.748, 2.904, 14.759], [3.424, 8.219, 19.607], [3.934, 1.035, 16.065], [1.938, 5.011, 15.49], [4.462, 9.007, 12.999], [0.856, 4.408, 17.815], [9.767, 5.043, 13.241], [1.286, 8.078, 20.126], [2.75, 5.53, 11.858], [7.455, 3.125, 14.631], [7.899, 4.543, 16.449]]}, "structure_after_r2SCAN": {"cell_angstrom": [10.5, 10.5, 29.0], "elements": "O O Si Si Si Si O Si O O O Si O O O O O O O O Si Si Si Si O O O O O O O Si O O O O O O Si O Si O O O Si Si Si Si O O Si Si Si O O O Si O O O O O O Si Si Si O O O O O O Hf O O O Hf O Hf O O Hf Hf O Hf O O O O Hf O Hf Hf O O O O O O O O O O O O O O O O Hf O O Hf Hf O Hf O O O O Hf Hf Hf O Hf Hf Hf Hf O O O O O O Hf O O O O Hf Hf O O Hf O O O O Y Y Y Y O O O Y O Y O O Y O O Y", "tags": "01000011111001110101001001000010001001101101101111101111101100010011000011211122222122212221112211222121211111121222211212121221121122211211212111111111111111111111", "positions_angstrom": [[1.488, 1.186, 6.817], [3.42, 1.354, 9.683], [5.208, 3.607, 6.161], [2.001, 6.512, 8.382], [0.108, 1.765, 7.511], [2.524, 10.424, 6.591], [8.809, 7.524, 12.678], [7.838, 1.527, 11.61], [1.483, 1.051, 11.297], [4.339, 3.411, 11.907], [2.537, 2.85, 19.806], [10.142, 4.735, 7.811], [2.964, 9.984, 8.11], [8.947, 0.84, 12.546], [3.503, 0.458, 13.035], [6.518, 1.809, 12.519], [0.076, 7.246, 5.017], [0.492, 6.444, 11.77], [6.92, 10.474, 6.029], [1.744, 2.644, 13.271], [5.449, 0.636, 6.363], [6.545, 5.991, 6.302], [3.547, 4.288, 10.881], [3.738, 6.014, 6.026], [5.057, 3.62, 7.777], [6.734, 3.865, 9.703], [7.717, 6.801, 5.547], [5.443, 2.107, 5.684], [2.614, 6.814, 5.193], [1.752, 9.341, 5.659], [2.218, 7.086, 9.863], [5.653, 4.68, 8.84], [9.348, 0.839, 7.002], [1.266, 7.563, 7.386], [5.289, 9.688, 9.88], [9.539, 5.99, 6.991], [3.376, 6.123, 7.611], [10.553, 3.313, 15.644], [7.518, 7.271, 11.656], [9.103, 8.836, 6.132], [2.036, 1.073, 12.836], [0.594, 1.782, 9.064], [10.342, 3.314, 7.031], [8.538, 3.048, 11.3], [8.136, 4.342, 10.327], [9.23, 7.217, 5.946], [1.517, 3.94, 16.105], [6.451, 2.264, 14.099], [4.454, 5.124, 9.816], [9.205, 4.472, 9.124], [1.915, 1.933, 10.03], [4.172, 0.146, 8.988], [2.039, 6.815, 11.469], [7.869, 5.766, 11.07], [7.616, 8.42, 10.481], [0.91, 0.323, 13.74], [10.089, 6.509, 13.136], [7.96, 9.428, 8.226], [2.652, 8.019, 12.32], [7.483, 0.626, 10.294], [6.523, 4.466, 5.735], [3.907, 4.44, 5.598], [3.986, 0.092, 5.844], [7.05, 9.681, 9.643], [1.427, 7.761, 5.769], [8.323, 10.082, 6.8], [10.832, 9.315, 15.806], [2.265, 3.503, 10.215], [5.176, 6.732, 5.836], [1.083, 5.178, 8.422], [6.45, 5.825, 7.953], [5.37, 0.556, 7.983], [8.278, 2.784, 19.288], [9.38, 0.869, 15.308], [8.264, 4.303, 21.914], [2.752, 10.259, 15.852], [6.158, 7.721, 15.816], [9.916, 8.02, 19.395], [8.265, 8.084, 23.293], [1.269, 6.837, 21.711], [4.764, 4.309, 21.923], [6.515, 5.419, 22.197], [4.763, 8.087, 23.298], [10.387, 2.836, 19.547], [6.515, 0.175, 22.205], [1.264, 4.308, 21.923], [10.014, 1.538, 23.686], [1.535, 7.75, 17.596], [3.013, 1.543, 23.693], [4.764, 2.839, 23.317], [6.515, 1.54, 23.683], [0.991, 0.813, 15.894], [8.355, 9.447, 19.672], [2.84, 10.412, 20.024], [3.015, 9.235, 23.73], [3.014, 3.987, 23.736], [2.457, 2.546, 16.002], [5.457, 6.807, 17.393], [10.011, 3.983, 23.735], [1.267, 9.562, 21.913], [4.757, 1.59, 21.73], [0.326, 7.473, 14.203], [3.013, 6.792, 23.676], [5.753, 9.821, 17.137], [8.263, 1.585, 21.728], [10.094, 5.447, 20.093], [8.204, 4.438, 18.221], [6.585, 5.624, 20.097], [4.464, 8.144, 14.777], [4.904, 6.259, 19.182], [6.953, 6.113, 15.156], [4.752, 6.838, 21.712], [10.088, 8.219, 17.343], [1.266, 8.085, 23.298], [6.516, 9.231, 23.725], [3.014, 0.181, 22.211], [8.264, 9.558, 21.907], [7.238, 7.922, 19.194], [6.123, 7.556, 12.36], [4.763, 9.562, 21.913], [7.763, 0.292, 16.379], [1.264, 2.838, 23.318], [4.658, 2.812, 19.674], [10.016, 6.788, 23.665], [1.216, 1.243, 19.609], [10.014, 5.419, 22.197], [3.014, 5.425, 22.202], [4.929, 9.924, 18.974], [6.542, 10.413, 20.052], [6.518, 3.985, 23.736], [7.833, 8.954, 15.346], [6.545, 2.878, 20.134], [6.513, 6.791, 23.664], [1.266, 1.59, 21.73], [8.264, 2.836, 23.314], [4.507, 1.342, 18.325], [10.029, 0.16, 20.157], [10.013, 9.228, 23.723], [9.022, 6.606, 17.212], [8.381, 6.244, 19.252], [10.016, 0.175, 22.206], [8.807, 9.739, 17.768], [8.263, 6.832, 21.709], [1.269, 4.41, 19.504], [6.362, 0.875, 14.98], [7.784, 1.698, 17.785], [2.793, 5.802, 20.018], [4.579, 4.386, 18.598], [2.24, 8.071, 15.478], [9.853, 2.746, 13.607], [3.429, 3.958, 13.787], [9.55, 9.485, 13.937], [0.895, 0.664, 17.799], [5.08, 2.921, 14.669], [4.019, 8.171, 19.225], [4.355, 1.145, 16.095], [2.168, 5.107, 15.182], [4.5, 8.968, 12.748], [1.333, 4.532, 17.589], [9.641, 5.074, 13.69], [1.896, 8.028, 19.787], [2.879, 5.454, 11.858], [7.776, 3.11, 14.486], [8.428, 4.834, 15.886]]}, "run_times": ["melt and quench of 2 cells with the learned potential PET-MAD, 64 runs (164 atoms): 2,638 to 8,267 s each on 4 vCPUs (AMD EPYC, Intel Xeon).", "r²SCAN relaxation, 128 runs (164 atoms): 107 to 719 s each on 16 vCPUs (AMD EPYC, Intel Xeon).", "HSE06 single point, 4 runs (164 atoms): 399 to 619 s each on 16 vCPUs (AMD EPYC, Intel Xeon)."]}